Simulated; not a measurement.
{"material": "amorphous Ge₆₁Ti₃₉ oxide", "family": "optical oxide films and glasses", "design": {"base": "Ti", "second": "Ge", "second_percent": 61, "third": null, "third_percent": 0, "fourth": null, "fourth_percent": 0}, "nominal_atomic_percent": {"Ge": 20.33, "O": 66.67, "Ti": 13.0}, "method": "The learned potential PET-MAD-S 1.6 cooled 6 melts of about 100 atoms (starting temperature 3200 to 3700 K) at 69 to 82 K/ps, with its pressure corrected to DFT's, to 45% of their starting temperature, and then to 300 K in a few ps. r²SCAN+rVV10 then relaxed each glass's atoms and volume at 0 K. Springs kept the hot anions from pairing. So fast a quench leaves more disorder than a real glass has, and the composition may really crystallise or unmix. VASP then calculated the cells in r²SCAN+rVV10 at one k-point, without spin. A cell counts as relaxed if no force is over 0.15 eV/Å. A learned potential proposes how the ions follow a strain or a field, and directions in which it slides are pinned. That can leave one cell's modulus a fifth too high. The moduli are Voigt's averages, an upper bound. Neighbours are counted within 1.32 times the cation's usual distance to its three nearest anions, and their means are over the cations. The mean bond length averages each kind of bond's median. The formation energy is from the elements' crystals and molecules, whose runs had their own cutoff and k-meshes, with no correction. The electrons' responses are plain r²SCAN's. The spectrum is of independent electrons on a finer mesh, with the empty bands raised by HSE06's shift. Tauc's line is fitted where α is 30,000 to 200,000 per cm, and no gap is given where it ends well below the cells' lowest transitions. The index is at 633 nm, from ε∞ in a finite field, with that spectrum's dispersion.", "check_against_measurements": {"summary": "Against measurements on dense films and bulk glasses of oxides and oxynitrides, this method's mean error, and its root-mean-square error in a change, were: density 1% low and 5% (45 cases); Young's modulus 18% low and 21% (29 cases); index 1% high and 3% (34 cases); dielectric constant κ 3% low and 37% (76 cases); Tauc gap 13% low and 23% (31 cases, and 1 with no value). Over amorphous materials of all sorts, they were 1% high and 2% for 50 bond lengths, and 1% high and 13% for 53 coordination numbers. No formation energy or thermal conductivity was compared.", "properties": {"density": {"bar": "met", "least_change_taken_as_resolved": "12%"}, "Young's modulus": {"bar": "missed, with an error in a change of 21% (23% among films), against a bar of 11% and 64% for predicting no change", "least_change_taken_as_resolved": "26%"}, "refractive index": {"bar": "missed, with an error in a change of 4.1% among films, against a bar of 3.5% and 19% for predicting no change", "least_change_taken_as_resolved": "7%"}, "dielectric constant κ": {"bar": "missed, with an error in a change of 37% (45% among films), against a bar of 15% and 90% for predicting no change", "least_change_taken_as_resolved": "57%"}, "Tauc gap": {"bar": "missed, with an error in a change of 23%, against a bar of 9% and 39% for predicting no change", "least_change_taken_as_resolved": "26%"}, "mean bond length": {"bar": "missed, with an error in a change of 2.7% among films, against a bar of 2% and 22% for predicting no change", "least_change_taken_as_resolved": "4%"}, "mean coordination number": {"bar": "missed, with an error in a change of 13% (15% among films), against a bar of 10% and 69% for predicting no change", "least_change_taken_as_resolved": "17%"}}}, "density_g_per_cm3": {"mean": 3.745, "standard_error": 0.049, "cells": 6}, "youngs_modulus_gpa": {"mean": 60.963, "standard_error": 3.712, "cells": 6}, "refractive_index": {"mean": 1.869, "standard_error": 0.015, "cells": 4}, "static_dielectric_constant": {"mean": 10.053, "standard_error": 0.452, "cells": 4}, "tauc_gap_ev": {"mean": 4.633, "standard_error": 0.027, "cells": 4}, "mean_coordination": {"mean": 4.54, "standard_error": 0.031, "cells": 6}, "mean_bond_length_angstrom": {"mean": 1.803, "standard_error": 0.006, "cells": 6}, "formation_energy_ev_per_atom": {"mean": -2.313, "standard_error": 0.005, "cells": 6}, "reuss_lower_bound_on_youngs_modulus_gpa": 54.477, "neighbours": {"Ge": {"O": {"number": 4.23, "median_distance_angstrom": 1.758}}, "O": {"Ge": {"number": 1.29, "median_distance_angstrom": 1.758}, "Ti": {"number": 0.98, "median_distance_angstrom": 1.862}}, "Ti": {"O": {"number": 5.026, "median_distance_angstrom": 1.862}}}, "spectrum": {"note": "Near and below the gap it includes the defect states that so fast a quench leaves.", "photon_energy_ev": [3.6, 4.1, 4.6, 5.1, 5.6, 6.1, 6.6, 7.1, 7.6], "epsilon_2": [0.0, 0.0, 0.024, 0.485, 1.825, 2.902, 3.145, 3.351, 3.273]}, "notes_on_the_results": {"remarks": ["HSE06's highest filled and lowest empty levels at Γ, which may be a defect's, lie 4.39, 4.46, 4.67, 4.82 eV apart in the cells. It puts the six levels on each side of the gap 1.28 eV further apart, on average, than r²SCAN does.", "Tauc's line is fitted to the cells' mean r²SCAN spectrum of independent electrons, raised by that much, where α is 30,000 to 200,000 cm⁻¹. α first reaches 10,000 cm⁻¹ at 4.80 eV and 100,000 cm⁻¹ at 5.30 eV.", "The cells' own indices are 1.905, 1.883, 1.844, 1.845, and those cells' mean density is 3.716 g/cm³."]}, "run_times": ["melt and quench on the learned potential PET-MAD-S 1.6 (with VASP's single points, to correct its pressure), 6 runs (99 to 102 atoms): 5,561 to 8,067 s each on 4 vCPUs (Intel Xeon).", "r²SCAN+rVV10 relaxation in VASP, 6 runs (99 to 102 atoms): 978 to 2,380 s each on 16 vCPUs (AMD EPYC).", "r²SCAN response to a field in VASP, 4 runs (99 to 102 atoms): 3,128 to 4,777 s each on 16 vCPUs (AMD EPYC, Intel Xeon).", "r²SCAN+rVV10 force constants in VASP, 4 runs (99 to 102 atoms): 1,084 to 1,682 s each on 16 vCPUs (AMD EPYC, Intel Xeon).", "r²SCAN+rVV10 elastic constants in VASP, 6 runs (99 to 102 atoms): 1,859 to 3,529 s each on 16 vCPUs (AMD EPYC, Intel Xeon).", "HSE06 levels in VASP, 4 runs (99 to 102 atoms): 279 to 419 s each on 16 vCPUs (AMD EPYC).", "r²SCAN optical spectrum in VASP, 4 runs (99 to 102 atoms): 556 to 1,495 s each on 16 vCPUs (AMD EPYC, Intel Xeon).", "r²SCAN response to a field in VASP (again, by damped steps, as the Born charges had missed their sum rule) (102 atoms): 4,621 s on 16 vCPUs (AMD EPYC)."]}